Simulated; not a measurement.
{"formula": "Rb2AsI5", "space_group": "I4mm", "property": "effective masses", "method": {"name": "r²SCAN+rVV10 without spin–orbit coupling or phonons, as the bare bands' conductivity masses, averaged over each edge's carriers at 300 K", "program": "The DFT code and BoltzTraP2 26.3.1", "known_error": "In our tests against HSE06 with spin–orbit coupling, r²SCAN's mean masses were 8% off for the electrons of 12 semiconductors and 13% off for the holes of nine, which were mostly too light."}, "notes": ["A carrier's mass is the harmonic mean over directions.", "The distance to the next band is the least at one k-point, among the states within 0.1 eV of the edge.", "Spin–orbit coupling on its heavy atoms can change the masses markedly.", "Coordinates of k are in the reciprocal axes of the conventional cell.", "The remaining notes are on the crystal's structure and ground state.", "The gap of a halide in r²SCAN+rVV10 is typically 25 to 35% too narrow, by our tests.", "With spin–orbit coupling a gap in r²SCAN+rVV10 is usually too narrow, so it needn't be nearer the real one than the gap without."], "values": {"electron_mass_mₑ": 0.55, "electron_masses_by_direction_mₑ": {"in the ab plane": 0.43, "along c": 1.1}, "electron_density_of_states_mass_mₑ": 1.5, "effective_density_of_conduction_states_at_300_K_per_cm3": 4.5e+19, "conduction_bottom_at": "zone-boundary point k = (0.5, 0, 0.5)", "distance_to_the_next_conduction_band_eV": 0.94, "hole_mass_mₑ": 2.0, "hole_masses_by_direction_mₑ": {"in the ab plane": 1.6, "along c": 4.8}, "hole_density_of_states_mass_mₑ": 4.4, "effective_density_of_valence_states_at_300_K_per_cm3": 2.3e+20, "valence_top_at": "near k = (0.61, 0.39, 0.01)", "distance_to_the_next_valence_band_eV": 0.07}, "structure": {"cell": {"a": 8.454, "c": 9.993}, "sites": [["Rb", "4b", 0, 0.5, 0], ["As", "2a", 0, 0, 0.2319], ["I", "2a", 0, 0, 0.9761], ["I", "8c", 0.2401, 0.2401, 0.2507]], "relaxed_in": "r²SCAN+rVV10", "starting_structure": "a calculated one from the Alexandria database"}, "ground_state": {"method": "r²SCAN+rVV10", "program": "dft", "energy_above_hull_meV_per_atom": 41, "magnetic_order": "none"}, "run_times": {"this_property": ["r²SCAN+rVV10 single point with band energies, 3 runs (8 atoms, 3×3×3 k-mesh): from 5 s (bands at 1 k-point) to 20 s (bands at 47 k-points) on 4 vCPUs (AMD EPYC), summing to 36 s.", "r²SCAN+rVV10 single point with band energies, 4 runs (8 atoms, 3×3×3 k-mesh): from 16 s (bands at 163 k-points) to 41 s (bands at 320 k-points) on 16 vCPUs, summing to 1.7 min.", "BoltzTraP2, band interpolation and Boltzmann transport (8 atoms, 4 bands, 459 irreducible k-points): 9 s on 4 vCPUs (Intel Xeon).", "Together these used 30 vCPU-minutes."]}}